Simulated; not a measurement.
{"formula": "In2TiO5", "space_group": "Pnma", "property": "point defect", "of": {"defect": "interstitial O"}, "method": {"name": "HSE06 supercell at one k-point, with the atoms held where r²SCAN left them after a search in PBEsol, and corrected for its size", "program": "VASP 6.6.1, with our DFT code for the band gap and the permittivities, and pydefect 0.10.1 for the correction", "known_error": "This sort of defect wasn't checked systematically, but donors' levels deeper than 0.1 eV were 0.3 eV from measured ones on average, and anion vacancies' 0.5 eV."}, "notes": ["Charges from +2 to −2 were calculated, in a supercell of 128 atoms whose images lie 10.1 Å apart. There, at one mean-value k-point, away from Γ, VASP relaxed 17 defect structures with PBEsol, and then, with r²SCAN, the best at each charge that the defect held. A relaxation stops, often at its first step in the second functional, once it is predicted to gain under 4 meV more in the first or 8 meV in the second, and that gain is counted. One that runs out of steps may have up to 50 meV left. The size correction (after Kumagai and Oba) uses a static permittivity of 18 to 28 by axis.", "Each charge's spin was chosen in PBEsol, at a k-point that splits degenerate levels, so a higher one may be the true one. Only its likeliest places were calculated, so a lower one may have been missed. Only the nearest neighbours are listed, so longer bonds may be left out.", "The remaining notes are on the crystal's structure and ground state.", "The gap in r²SCAN is typically 20 to 30% too narrow, by our tests."], "caution": "Some of these results are doubtful; see the notes after them.", "structure": {"cell": {"a": 7.277, "b": 3.5, "c": 14.955}, "sites": [["In", "4c", 0.0999, 0.25, 0.0835], ["In", "4c", 0.1725, 0.25, 0.7395], ["Ti", "4c", 0.1088, 0.25, 0.4222], ["O", "4c", 0.2411, 0.25, 0.3195], ["O", "4c", 0.3464, 0.25, 0.4957], ["O", "4c", 0.3714, 0.25, 0.1487], ["O", "4c", 0.4264, 0.25, 0.9545], ["O", "4c", 0.4391, 0.25, 0.6756]], "relaxed_in": "r²SCAN", "starting_structure": "a calculated one from the Materials Project"}, "values": {"host_band_gap_eV": 3.69, "stable_charges": [2, 1, 0, -2], "transition_levels": [{"charges": "+2/+1", "above_valence_band_eV": 0.8, "below_conduction_band_eV": 2.89}, {"charges": "+1/0", "above_valence_band_eV": 1.45, "below_conduction_band_eV": 2.24}, {"charges": "0/-2", "above_valence_band_eV": 2.48, "below_conduction_band_eV": 1.22}]}, "ground_state": {"method": "r²SCAN", "program": "our DFT code", "energy_above_hull_meV_per_atom": 0, "magnetic_order": "none"}, "notes_on_the_results": {"notes": ["VASP then ran HSE06 on five of the defect's structures and on the perfect cell, with the atoms held. Those are the states that were stable in r²SCAN or might become so, and the hybrid hasn't tested any other charge. The valence-band top is the perfect cell's highest level, moved by r²SCAN's step from its k-point to the true top, and the gap of 3.7 eV is HSE06's by our DFT code.", "As the Fermi level rises through the gap, the defect's charge goes from +2 to +1, then 0, then −2. (+2/+1) lies 0.80 eV above the valence-band top and 2.89 eV below the conduction-band bottom. (+1/0) lies 1.45 eV above the valence-band top and 2.24 eV below the conduction-band bottom. (0/−2) lies 2.48 eV above the valence-band top and 1.22 eV below the conduction-band bottom. It takes more than one electron at once (negative U), and there the charge −1 lies 0.69 eV higher.", "Counting from the valence-band top, the study from r²SCAN's energies, in the same gap, has (+2/+1) at 0.63 eV; (+1/0) at 1.46 eV; (0/−2) at 2.33 eV.", "At a charge of −2, it has 2 Ti at 2.00 Å, 2 In at 2.12 to 2.15 Å and 3 O at 2.28 to 2.42 Å. At a charge of 0, it has 1 O at 1.47 Å. At a charge of +1, with one unpaired electron and 88% of the atoms' spin on two O, it has 1 O at 1.34 Å. At a charge of +2, it has 2 O at 1.48 Å.", "At a charge of +1, HSE06 leaves a force of 1.9 eV/Å, net of any in the perfect cell, on an atom, so that state might gain up to some tenths of an eV by relaxing.", "In the study in r²SCAN, the last hole at a charge of +2 is bound hardly more deeply, if at all, than one that traps itself in the perfect crystal, which gains 0.71 eV with its self-interaction avoided. So it may belong or pass to the host, and that charge may not be stable. In such a compound of Ti, HSE06's gap may be too wide as well as too narrow, and the levels' depths err with it."]}, "run_times": {"this_property": ["Our DFT code, r²SCAN single point (32 atoms, 30 k-points): 18 s on 4 vCPUs (AMD EPYC).", "Our DFT code, HSE06 single point with band energies (32 atoms, 30 k-points, bands at 3 k-points): 3.9 min on 16 vCPUs (AMD EPYC).", "Our DFT code, r²SCAN single point with band energies (32 atoms, 64 k-points, bands at 4 k-points): 13 s on 16 vCPUs (AMD EPYC).", "Our DFT code, r²SCAN DFPT Γ-point phonons, permittivity and Born charges with their ground state (32 atoms, 42 k-points, further k-points of its own for the field's response): 1.8 min on 16 vCPUs (AMD EPYC).", "pydefect, finite-size charge corrections, 21 runs: 2 to 4 s each on 4 vCPUs, summing to 46 s.", "Its runs, timed or not, include those on the perfect crystal, and the semilocal search for the defect's structures."]}}